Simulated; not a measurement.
{"formula": "Hf", "space_group": "P6_3/mmc", "property": "sound speeds, the Debye temperature, and rough estimates of the thermal conductivity", "method": {"name": "Christoffel's equation for sound, starting from the crystal as relaxed in PBEsol", "program": "dft", "run_in": "PBEsol", "by_quantity": ["Debye temperature, longitudinal speed of sound, transverse speed of sound: PBEsol, from the elastic constants"], "in_general": "The elastic constants, from strained cells in the ground state's own method, give the speeds and the Debye temperature. Cahill's model gives the conductivity of a glass, and Slack's formula a rough one for the crystal, with no scattering calculated and the anharmonicity guessed from Poisson's ratio. In our test on 51 measured crystals, with r²SCAN's elastic constants, Slack's was typically off by a factor of 2.6, either way. The ground state's own program gives the stresses. Our own scripts fit the elastic constants to them, and apply the published formulas."}, "structure": {"cell": {"a": 3.159, "c": 4.998}, "sites": [["Hf", "2c", "1/3", "2/3", 0.25]], "relaxed_in": "PBEsol", "starting_structure": "a measured one from the Crystallography Open Database"}, "values": {"longitudinal_sound_speed_of_a_polycrystal_in_km/s": 3.71, "shear_sound_speed_of_a_polycrystal_in_km/s": 2.03, "Debye_mean_of_the_sound_speeds_in_km/s": 2.26, "highest_sound_speed_in_any_direction_in_km/s": 3.87, "lowest_sound_speed_in_any_direction_in_km/s": 1.95, "acoustic_impedance_of_a_polycrystal_in_MRayl": 50.9, "Debye_temperature_from_the_elastic_constants_in_K": 242, "least_lattice_thermal_conductivity_at_300_K_by_Cahill's_model_in_W/(m_K)": 0.53, "lattice_thermal_conductivity_at_300_K_by_Slack's_formula_in_W/(m_K)": null}, "notes_on_the_results": {"notes": ["Sound, from the elastic constants by the DFT code's PBEsol: in a polycrystal 3.71 km/s lengthwise and 2.03 in shear, from a bulk modulus of 114 GPa, a shear modulus of 56.4 GPa and a density of 13.72 g/cm³. Its acoustic impedance is 50.9 MRayl.", "The three waves' speeds in km/s are 3.71, 2.05 and 1.95 along a; 3.87, 1.95 and 1.95 along c. Over all directions they range from 1.95 to 3.87.", "Debye temperature: 242 K, from a mean speed of 2.26 km/s, which is over the single crystal's directions and weights the slowest waves most.", "Cahill's model gives 0.53 W/(m K) at 300 K for the conductivity that its lattice would have as a glass, which is roughly the least that it could have.", "In PBEsol it is a metal, whose electrons carry and scatter heat, so Slack's estimate is left out."]}, "run_times": {"this_calculation": ["PBEsol relaxation in a fixed cell for the elastic constants, 2 runs (2 atoms, 11,492 k-points, 1 step): 14 s each on 4 vCPUs (Intel Xeon).", "PBEsol relaxation in a fixed cell for the elastic constants, 2 runs (2 atoms, 11,492 k-points, 3 steps): 21 to 28 s each on 16 vCPUs (AMD EPYC).", "Together these used 15 vCPU-minutes."]}}